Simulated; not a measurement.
{"formula": "AmClF2", "space_group": "Cmcm", "property": "effective masses", "method": {"name": "r²SCAN without spin–orbit coupling or phonons, as the bare bands' conductivity masses, averaged over each edge's carriers at 300 K", "program": "The DFT code and BoltzTraP2 26.3.1"}, "notes": ["A carrier's mass is the harmonic mean over directions.", "The distance to the next band is the least at one k-point, among the states within 0.1 eV of the edge.", "A density-of-states mass is that of one band with both spins which would hold as many carriers.", "The moments are held in their order, which a real crystal may have lost at 300 K. Another order, even of nearly the same energy, can halve or double a heavy mass.", "Values are capped at 50 mₑ. A heavier mass is only rough, and the interpolation's noise can make it far too light.", "In reality an actinide's 5f bands are much changed by spin–orbit coupling and by correlation, which are left out, so the figures for any edge that is made of them are only a rough guide.", "Coordinates of k are in the reciprocal axes of the conventional cell.", "The remaining notes are on the crystal's structure and ground state.", "Nearly all the compounds of Am from which the hull is built are copies of like elements' compounds, so a missing competing phase is likelier than usual.", "A partly filled 5f shell has several states in r²SCAN, and a calculation can end in one that is up to 0.1 eV per atom above the lowest, with another gap and another ranking of the magnetic orders. In our tests against measurement, r²SCAN bound trivalent americium too weakly, by about 0.8 eV for each Am atom, and tetravalent by 0.4. So it can make americium divalent where it really isn't.", "The ground state's moments on americium are the spins alone, without the orbital moments that spin–orbit coupling brings. In trivalent americium, the usual kind, the orbital moment cancels the spin, so americium may really have no moment.", "r²SCAN puts the filled 5f levels of americium too high and the empty ones too low, so the real gap may be much wider than r²SCAN's, as it was by 1.5 to 2 eV in our tests of three dioxides.", "The ground state's two gaps alone don't show whether spin–orbit coupling has inverted the bands.", "With spin–orbit coupling a gap in r²SCAN is usually too narrow, unless the bands are inverted, so it needn't be nearer the real one than the gap without.", "r²SCAN can choose the wrong magnetic order, or give one to a crystal that really has none."], "caution": "Some of these results are doubtful; see the notes after them.", "values": {"electron_mass_mₑ": 26, "electron_masses_by_direction_mₑ": {"along c": 12, "along a": 38, "along b": "over 50"}, "electron_density_of_states_mass_mₑ": 20, "effective_density_of_conduction_states_at_300_K_per_cm3": 2.3e+21, "conduction_bottom_at": "near k = (0.4, 0, 0)", "distance_to_the_next_conduction_band_of_its_spin_eV": 0.0, "distance_to_the_conduction_bottom_of_the_other_spin_eV": 2.39, "hole_mass_mₑ": 4.5, "hole_masses_by_direction_mₑ": {"along b": 2.2, "along a": 5.7, "along c": 33}, "hole_density_of_states_mass_mₑ": 3.7, "effective_density_of_valence_states_at_300_K_per_cm3": 1.8e+20, "valence_top_at": "zone-boundary point k = (0, 1, 0)", "distance_to_the_next_valence_band_of_its_spin_eV": 0.0, "distance_to_the_valence_top_of_the_other_spin_eV": 1.43}, "structure": {"cell": {"a": 3.909, "b": 10.109, "c": 7.094}, "sites": [["Am", "4c", 0, 0.2274, 0.25], ["Cl", "4c", 0, 0.9487, 0.25], ["F", "8f", 0, 0.3186, 0.5678]], "relaxed_in": "r²SCAN", "starting_structure": "a guess, made by putting other elements into another crystal's structure, with its cell estimated from like compounds, by learned potentials and a fit to DFT's volumes"}, "ground_state": {"method": "r²SCAN", "program": "dft", "energy_above_hull_meV_per_atom": 0, "magnetic_order": "ferromagnetic", "kind_of_order_is_decided_in_this_method": false}, "notes_on_the_results": {"notes": ["Spin–orbit coupling, which is left out, takes much of r²SCAN's gap, so the real masses may be far from these, and even several times lighter.", "Electrons, whose edge lies at a point near k = (0.4, 0, 0): 12.5 mₑ along c, 37.8 along a and 100 along b, with a harmonic mean of 25.8. Their density-of-states mass, that of one band with both spins which would hold as many carriers as all their valleys do, is 20.3 mₑ. At the edge's own wavevector, the next band of its spin lies 0.13 eV higher. Among the states within 0.1 eV of the edge, that vertical distance falls to zero. The other spin's edge lies about 2.39 eV higher.", "HSE06 puts the conduction bottom at zone-boundary point k = (0.5, 0.5, 0), so the electrons' masses may differ from these.", "The gap of these bands, 0.51 eV, is well under HSE06's, 3.17, so their edges may be other states than the real ones, or have other shapes.", "The remaining notes are on the crystal's structure and ground state.", "The magnetic order is undecided, since the lowest states are too close to rank with confidence."], "on_the_method": {"known_error": "We have no test on magnets or on bands as narrow as its electrons' and holes', whose masses depend strongly on the functional, and whose real carriers often hop as small polarons."}}, "run_times": {"this_property": ["r²SCAN single point with band energies, 4 runs (8 atoms, 384 k-points, spin-polarised): from 34 s (bands at 320 k-points) to 45 s (bands at 83 k-points) on 16 vCPUs (Intel Xeon), summing to 2.6 min.", "BoltzTraP2, band interpolation and Boltzmann transport (8 atoms, 10 bands, 340 irreducible k-points): 7 s on 4 vCPUs (Intel Xeon).", "Together these used 42 vCPU-minutes."]}}